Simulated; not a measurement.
{"material": "amorphous SiO₂/largely crystalline HfO₂ with an oxide layer of 75% Nb and 25% Ta", "family": "dipole layers between amorphous silica and largely crystalline hafnia", "design": {"dopant": "Ta", "codopant": "Nb", "share": 75}, "added_cations_1e14_per_cm2": {"Nb": 5.44, "Ta": 1.81}, "method": "Learned potentials made this structure. NEP89 quenched the two films, and PET-MAD relaxed them, and then, with every mass set to 25 u, melted the middle of the stack at 5000 K, held it at 3200 K for 4.5 ps, cooled it to 1400 K in 9 ps and then to 100 K, and relaxed it. r²SCAN at 500 eV (PAW, Γ point, dipole correction) then relaxed it for up to 12 steps, towards 0.12 eV/Å. Atoms tagged 0 stayed where the potentials put them, and those tagged 2 moved as one body. The undoped stacks' and crystalline oxides' values were calculated beforehand in the DFT code, with the same PAW files. A threshold shift is the vacuum step of a blank, which is the same stack with a layer of HfO₂, less this stack's.", "check_against_measurements": "This method missed its check: for six elements, differences between mean shifts were 0.32 V off, where 0.25 was allowed and predicting no change gives 0.44. That supports a large change's direction, and not its size. The other quantities are unchecked. No measured shift was compared for Nb.", "limits": "There is no silicon channel, gate metal or fixed charge, and the layer was put at the interface by hand. The potentials have no explicit long-range electrostatics. PET-MAD's energies favour large dipoles more than r²SCAN's do, so it probably exaggerates differences between layers. The slab's free faces can set its gap. The melt's height is fixed by an assumed volume for each oxide, which the added thickness mostly repeats.", "note": "This is one small glass. Its step scatters from glass to glass by 0.6 to 1.2 V, depending on the layer, so only the mean of many is a prediction. A state's shares are as the DFT code divides it among the atoms, and another division would give other shares.", "zero_of_the_shifts": "The blank only adds HfO₂ to HfO₂, which should shift nothing, yet its vacuum step lies 0.26 ± 0.05 V from that of the stack with no layer, for an unknown cause. So the zero of these shifts is unsure by about that much, and those from the blank were mostly more negative than the measured ones.", "threshold_shift_of_all_cells_V": {"mean": -0.292, "standard_error": 0.065, "cells": 128, "mean_from_the_stack_with_no_layer": -0.027}, "r2SCAN": {"vacuum_step_hafnia_less_silica_eV": -1.011, "slab_gap_eV": 2.815, "highest_filled_state_shares": {"Si": 0.0, "O": 0.92, "Hf": 0.08, "Nb": 0.0, "Ta": 0.0}, "lowest_empty_state_shares": {"Si": 0.0, "O": 0.32, "Hf": 0.05, "Nb": 0.62, "Ta": 0.01}, "threshold_shift_V": -0.822, "largest_force_left_eV_per_angstrom": 0.16, "dopants": {"Nb": {"effective_coordination_number": 5.04, "oxygen_bond_angstrom": 1.935, "share_of_its_oxygens_on_Si": 0.15, "share_of_its_oxygens_on_Hf": 0.63}, "Ta": {"effective_coordination_number": 5.2, "oxygen_bond_angstrom": 1.94, "share_of_its_oxygens_on_Si": 0.27, "share_of_its_oxygens_on_Hf": 0.45}}, "Si_O_Si_bridges": 44, "oxygens_on_one_Si": 8, "O_O_bonds": 0}, "structure_from_the_learned_potentials": {"cell_angstrom": [10.5, 10.5, 30.0], "elements": "Si O O O O Si O Si O O O O O O O O Si O O O O Si Si O Si Si Si Si O O O O O O O O O Si O O O Si Si O O O Si O Si Si Si Si O O Si O O O O O O O Si Si O O Si Si O Si O O Hf O O O Hf O O Hf O Hf Hf Hf O O O Hf Hf Hf O O O O O O O O O O O Hf O Hf Hf O O O Hf Hf O Hf O Hf O O O O O Hf Hf O O O O O Hf O O O O Hf Hf O Hf O O O O O O O Hf Hf O O Nb O O O Ta Nb O O O O O O O O O O Nb O Nb O O O Nb O Ta Nb", "tags": "1111100110011010000000000111011101111111110010011001101101101011000000012121111111212112121212121221222211211111112122222122211122122111222212221111111111111111111111111111", "positions_angstrom": [[1.499, 9.628, 11.47], [5.875, 3.583, 11.279], [8.914, 9.234, 10.276], [1.764, 8.08, 11.104], [4.11, 0.012, 10.447], [8.188, 0.898, 6.861], [1.486, 5.811, 5.212], [4.174, 0.03, 12.057], [3.691, 3.82, 12.615], [5.612, 6.841, 7.208], [10.018, 4.666, 8.471], [7.987, 3.183, 9.744], [6.552, 8.102, 19.978], [2.063, 1.444, 7.832], [0.079, 9.83, 12.2], [3.98, 1.221, 5.883], [5.26, 0.381, 6.454], [0.76, 6.857, 7.527], [5.217, 0.581, 8.054], [10.128, 4.132, 5.965], [8.543, 2.496, 7.187], [6.962, 6.324, 8.007], [1.515, 7.2, 6.121], [6.756, 0.891, 6.049], [4.861, 9.972, 9.163], [1.283, 6.551, 11.084], [9.395, 2.509, 10.283], [8.414, 1.65, 15.232], [9.312, 0.175, 5.886], [7.548, 2.578, 16.284], [10.182, 6.417, 11.278], [1.999, 5.733, 12.242], [3.102, 7.544, 6.335], [5.166, 9.458, 12.801], [7.883, 5.217, 11.447], [2.651, 10.179, 12.471], [6.28, 9.407, 9.772], [10.287, 3.742, 14.232], [1.486, 10.478, 10.096], [10.383, 1.824, 9.176], [6.475, 5.393, 9.286], [5.088, 3.033, 12.588], [1.259, 4.335, 5.925], [4.125, 8.691, 8.469], [1.682, 5.796, 9.719], [7.865, 5.227, 7.141], [2.407, 1.551, 6.202], [9.257, 2.476, 14.132], [9.436, 5.086, 11.822], [0.943, 5.465, 8.348], [9.067, 4.085, 7.22], [7.754, 9.164, 9.154], [5.79, 6.043, 15.081], [0.387, 9.993, 7.751], [9.146, 10.2, 11.554], [9.608, 4.979, 13.423], [1.448, 0.438, 5.506], [9.015, 1.274, 11.245], [5.605, 6.03, 20.545], [7.754, 7.709, 8.44], [10.065, 3.716, 11.157], [8.077, 10.421, 8.206], [7.016, 4.336, 10.404], [2.415, 4.546, 13.224], [0.643, 8.482, 5.568], [5.111, 9.277, 6.129], [0.287, 9.986, 6.128], [4.492, 8.036, 7.013], [2.027, 2.975, 5.468], [0.948, 0.635, 8.752], [1.867, 4.512, 7.428], [1.239, 3.482, 13.529], [8.388, 9.703, 23.25], [0.619, 9.56, 17.376], [4.507, 9.696, 24.736], [8.495, 8.664, 16.308], [10.395, 1.323, 20.796], [8.671, 2.554, 21.043], [3.483, 2.791, 21.217], [4.797, 9.26, 17.222], [9.245, 3.597, 18.487], [4.6, 7.949, 20.696], [0.553, 0.942, 24.347], [2.12, 4.614, 20.464], [7.273, 0.954, 22.966], [3.459, 7.904, 16.21], [2.89, 9.914, 17.629], [5.805, 0.949, 24.36], [7.349, 2.64, 18.478], [3.145, 6.187, 23.256], [3.362, 9.554, 21.143], [1.698, 9.689, 24.774], [7.128, 4.352, 19.636], [4.508, 6.191, 24.737], [3.158, 6.227, 21.181], [1.7, 6.187, 24.774], [3.464, 1.741, 18.681], [6.953, 6.203, 24.788], [1.703, 2.688, 24.773], [8.825, 8.698, 18.957], [4.558, 4.447, 22.772], [0.556, 7.94, 24.351], [4.554, 0.944, 22.775], [0.555, 4.44, 24.35], [9.375, 4.444, 20.473], [9.409, 0.735, 16.075], [4.51, 2.699, 24.729], [5.554, 3.069, 17.545], [7.203, 9.961, 19.973], [9.851, 7.664, 20.516], [3.903, 4.286, 19.358], [4.298, 0.802, 20.542], [9.199, 6.146, 18.94], [10.274, 5.076, 17.419], [9.8, 0.954, 22.763], [7.748, 0.611, 18.322], [9.805, 7.948, 22.767], [4.558, 7.939, 22.778], [9.758, 9.703, 24.721], [5.804, 4.449, 24.362], [8.391, 6.203, 23.256], [5.814, 9.996, 21.308], [7.276, 7.951, 22.97], [6.953, 2.7, 24.782], [6.95, 9.701, 24.779], [8.907, 9.773, 21.148], [5.265, 4.035, 20.748], [5.269, 10.165, 18.912], [2.027, 0.939, 22.959], [9.759, 6.198, 24.729], [7.534, 7.752, 13.967], [8.389, 2.704, 23.251], [3.144, 9.69, 23.257], [1.076, 8.243, 19.648], [7.13, 6.394, 19.199], [1.619, 2.22, 17.138], [9.802, 4.451, 22.766], [2.031, 7.938, 22.966], [7.275, 4.456, 22.971], [2.027, 4.439, 22.96], [5.968, 2.132, 20.121], [9.761, 2.699, 24.723], [5.806, 7.947, 24.364], [3.143, 2.691, 23.252], [4.731, 1.461, 12.475], [5.83, 3.126, 14.026], [1.965, 8.089, 18.038], [8.403, 6.247, 21.163], [2.796, 5.404, 14.549], [10.211, 0.837, 18.843], [6.709, 9.452, 13.886], [9.234, 9.899, 17.46], [0.048, 4.129, 15.753], [1.604, 4.4, 18.445], [5.987, 8.859, 15.582], [4.945, 0.571, 16.188], [7.982, 9.904, 12.59], [1.038, 6.722, 17.228], [3.857, 5.23, 17.134], [7.159, 0.746, 14.647], [8.546, 5.86, 16.366], [0.466, 5.816, 20.674], [3.212, 3.363, 17.68], [3.764, 2.99, 15.832], [7.332, 7.087, 15.8], [0.609, 3.191, 20.724], [1.785, 0.785, 20.172], [6.298, 7.196, 17.495], [5.501, 2.254, 15.765], [3.719, 7.798, 18.801], [1.637, 0.757, 18.259], [4.033, 6.209, 15.671]]}, "structure_after_r2SCAN": {"cell_angstrom": [10.5, 10.5, 30.0], "elements": "Si O O O O Si O Si O O O O O O O O Si O O O O Si Si O Si Si Si Si O O O O O O O O O Si O O O Si Si O O O Si O Si Si Si Si O O Si O O O O O O O Si Si O O Si Si O Si O O Hf O O O Hf O O Hf O Hf Hf Hf O O O Hf Hf Hf O O O O O O O O O O O Hf O Hf Hf O O O Hf Hf O Hf O Hf O O O O O Hf Hf O O O O O Hf O O O O Hf Hf O Hf O O O O O O O Hf Hf O O Nb O O O Ta Nb O O O O O O O O O O Nb O Nb O O O Nb O Ta Nb", "tags": "1111100110011010000000000111011101111111110010011001101101101011000000012121111111212112121212121221222211211111112122222122211122122111222212221111111111111111111111111111", "positions_angstrom": [[1.491, 9.626, 11.451], [5.824, 3.63, 11.363], [8.901, 9.222, 10.286], [1.688, 8.079, 11.054], [4.194, 0.029, 10.494], [8.188, 0.898, 6.861], [1.486, 5.811, 5.212], [4.141, 0.166, 12.106], [3.79, 4.181, 12.891], [5.612, 6.841, 7.208], [10.018, 4.666, 8.471], [7.957, 3.166, 9.808], [6.485, 8.476, 20.565], [2.063, 1.444, 7.832], [0.077, 9.859, 12.186], [3.98, 1.221, 5.883], [5.26, 0.381, 6.454], [0.76, 6.857, 7.527], [5.217, 0.581, 8.054], [10.128, 4.132, 5.965], [8.543, 2.496, 7.187], [6.962, 6.324, 8.007], [1.515, 7.2, 6.121], [6.756, 0.891, 6.049], [4.861, 9.972, 9.163], [1.231, 6.545, 11.075], [9.355, 2.467, 10.35], [8.495, 1.882, 15.515], [9.312, 0.175, 5.886], [7.526, 2.798, 16.483], [10.132, 6.364, 11.219], [1.913, 5.795, 12.292], [3.102, 7.544, 6.335], [5.22, 9.834, 13.013], [7.869, 5.161, 11.539], [2.656, 10.122, 12.459], [6.279, 9.391, 9.749], [10.345, 4.046, 14.505], [1.539, 10.478, 10.075], [10.356, 1.788, 9.237], [6.513, 5.401, 9.316], [5.004, 3.16, 12.695], [1.259, 4.335, 5.925], [4.125, 8.691, 8.469], [1.678, 5.777, 9.728], [7.865, 5.227, 7.141], [2.407, 1.551, 6.202], [9.403, 2.717, 14.481], [9.434, 5.054, 11.874], [0.943, 5.465, 8.348], [9.067, 4.085, 7.22], [7.754, 9.161, 9.154], [5.744, 6.341, 15.62], [0.387, 9.993, 7.751], [9.103, 10.157, 11.595], [9.656, 5.089, 13.469], [1.448, 0.438, 5.506], [8.924, 1.235, 11.298], [5.644, 6.363, 20.743], [7.754, 7.709, 8.44], [10.039, 3.653, 11.247], [8.077, 10.421, 8.206], [6.99, 4.334, 10.465], [2.461, 4.852, 13.448], [0.643, 8.482, 5.568], [5.111, 9.277, 6.129], [0.287, 9.986, 6.128], [4.492, 8.036, 7.013], [2.027, 2.975, 5.468], [0.948, 0.635, 8.752], [1.867, 4.512, 7.428], [1.358, 3.778, 13.942], [8.497, 10.07, 23.654], [0.667, 9.9, 17.76], [4.616, 10.063, 25.14], [8.454, 9.047, 16.724], [10.379, 1.615, 21.169], [8.72, 2.919, 21.448], [3.58, 3.164, 21.599], [4.872, 9.601, 17.57], [9.29, 3.899, 18.806], [4.487, 8.12, 21.025], [0.662, 1.308, 24.751], [2.126, 4.909, 20.854], [7.382, 1.321, 23.371], [3.44, 8.292, 16.54], [2.957, 10.268, 18.007], [5.913, 1.316, 24.764], [7.35, 3.06, 18.758], [3.254, 6.554, 23.66], [3.58, 9.922, 21.511], [1.807, 10.056, 25.178], [7.244, 4.79, 19.936], [4.616, 6.557, 25.142], [3.248, 6.535, 21.569], [1.808, 6.553, 25.179], [3.494, 2.105, 19.048], [7.061, 6.569, 25.192], [1.811, 3.054, 25.178], [8.778, 8.9, 19.345], [4.666, 4.813, 23.176], [0.664, 8.306, 24.755], [4.662, 1.311, 23.179], [0.663, 4.806, 24.754], [9.425, 4.791, 20.852], [9.477, 1.055, 16.473], [4.619, 3.065, 25.133], [5.587, 3.536, 17.786], [7.273, 10.272, 20.289], [9.976, 7.999, 20.924], [3.895, 4.653, 19.684], [4.461, 1.187, 20.916], [9.381, 6.449, 19.374], [10.272, 5.401, 17.774], [9.909, 1.32, 23.167], [7.825, 0.98, 18.67], [9.913, 8.314, 23.171], [4.666, 8.305, 23.182], [9.866, 10.069, 25.125], [5.913, 4.816, 24.766], [8.499, 6.569, 23.66], [6.099, 10.784, 21.644], [7.384, 8.317, 23.374], [7.062, 3.067, 25.186], [7.059, 10.067, 25.184], [9.048, 10.173, 21.491], [5.314, 4.432, 21.064], [5.376, 10.523, 19.236], [2.135, 1.306, 23.363], [9.868, 6.564, 25.133], [7.587, 7.971, 14.407], [8.497, 3.07, 23.656], [3.252, 10.057, 23.661], [1.163, 8.544, 19.986], [7.271, 6.897, 19.589], [1.606, 2.578, 17.555], [9.911, 4.818, 23.17], [2.14, 8.304, 23.37], [7.384, 4.822, 23.376], [2.136, 4.805, 23.365], [5.994, 2.64, 20.325], [9.87, 3.066, 25.127], [5.915, 8.313, 24.769], [3.252, 3.057, 23.656], [4.35, 1.713, 12.427], [5.767, 3.069, 14.136], [1.979, 8.427, 18.319], [8.467, 6.641, 21.544], [2.829, 5.91, 14.628], [10.252, 1.119, 19.212], [6.78, 9.685, 14.108], [9.262, 10.261, 17.85], [-0.053, 4.647, 15.978], [1.572, 4.756, 18.836], [5.923, 9.169, 15.79], [5.088, 0.943, 16.514], [7.973, 9.786, 12.646], [1.031, 7.074, 17.52], [3.617, 5.597, 17.389], [7.468, 0.843, 14.773], [8.377, 6.222, 17.002], [0.554, 6.161, 21.158], [3.191, 3.722, 18.045], [3.714, 3.333, 16.156], [7.272, 7.47, 16.239], [0.644, 3.513, 21.079], [1.79, 1.106, 20.574], [6.294, 7.828, 17.954], [5.455, 2.642, 16.035], [3.736, 8.137, 19.114], [1.692, 1.086, 18.664], [3.938, 6.591, 15.96]]}, "run_times": ["melt and quench of 2 cells with the learned potential PET-MAD, 64 runs (172 atoms): 2,526 to 6,703 s each on 4 vCPUs (AMD EPYC, Intel Xeon).", "r²SCAN relaxation, 128 runs (172 atoms): 105 to 1,336 s each on 16 vCPUs (AMD EPYC, Intel Xeon).", "HSE06 single point, 4 runs (172 atoms): 536 to 884 s each on 16 vCPUs (AMD EPYC)."]}